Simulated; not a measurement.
{"series": "the step X–H → H in one of that atom's back bonds, in a cell of charge −1 (X is the site's own atom), at the dangling bonds in a stack of SiO₂ on Si(001) (model 3)", "what_changes": "the site", "about": "These values are gathered from the members' own records, and the series may have further members that aren't given here. A pair of members is compared in the methods that have both. The methods disagree on it if two put it in opposite orders, each by more than any stated margin, and it's otherwise too close to tell if one is within that margin. Signs are counted likewise. A percentage is null where the mean size is within the margin. Agreement between methods doesn't show that they're right.", "quantities": [{"quantity": "the barrier from the start, in eV", "methods_and_checks": ["Plane-wave PAW DFT, with waves that fade out about a cutoff of 510 eV and end at 561, the one k-point (¼, ¼, ¼) and 0.01 eV of Gaussian smearing. A learned potential proposed each route, and r²SCAN and HSE06 each relaxed its ends and its elastic band, unless a member's note says otherwise. The other hybrids are single points on HSE06's path, and the other functionals on r²SCAN's. Each member has its own lowest route, so the partner atoms can differ, as well as what the series changes. A route has a start and an end. Each is this route's own local minimum, with the reactants or the products side by side, and their lowest form can lie well under it. Against 10 measured activation energies of H₂'s reaction with dangling bonds and of the H's loss, with zero-point terms, HSE06 was 0.35 eV off on average (16% of their size). That missed our marks, but beat predicting no change between like cases. The others' mean misses were: HISS 0.36 eV (17%), r²SCAN 0.39 eV (18%). At the Si and Ge of a channel, its barriers counted from H₂ in the gas were on average 0.33 eV too low (21%), and its energies to free an H atom 0.48 eV too high (18%). Some of the measured barriers count from H₂ dissolved in the oxide, which could move that first error by 0.1 eV (6%) either way. Those are all in Si, SiGe, SiC or SiO₂, and no other material's, passivant's or step's energy was checked. For SiO₂ on Si(001) (model 3), the HSE06 barrier for holes from Si into amorphous SiO₂, as a mean over its interfaces, is 0.69 eV (15%) under the median of 4 laboratories' measurements. For SiO₂ on Si(001) (model 3), the HSE06 barrier for electrons from the valence edge of Si into amorphous SiO₂, as a mean over its interfaces, is 0.55 eV (13%) under the median of 2 laboratories' measurements. On SiO₂ on Si(001) (model 3): The disorder of so small a cell leaves a built-in field of about 0.5 V/nm in the film, in HSE06, which shifts its levels with depth."], "members": [{"member": "a dangling bond on Si, backed by three Si (a model of the Pb1 centre), at H109, 1.0 Å into the Si from interface 1, Si(001) under SiO₂", "note": "The hybrids' values are single points on r²SCAN's path. In HSE06, HISS and r²SCAN throughout the step a carrier stays in the stack's own bands, or on atoms further from the site, so the reacting atoms have another charge than the cell's, and the energies have no correction.", "HSE06": 1.96, "HISS": 2.11, "r²SCAN": 1.92}, {"member": "a dangling bond on Si, backed by two Si and one O, at H111, 0.7 Å into the Si from interface 2, Si(001) under SiO₂", "note": "The hybrids' values are single points on r²SCAN's path. In HSE06, HISS and r²SCAN throughout the step a carrier stays in the stack's own bands, or on atoms further from the site, so the reacting atoms have another charge than the cell's, and the energies have no correction.", "HSE06": 1.96, "HISS": 2.17, "r²SCAN": 1.87}], "agreement": {"margin": 0.05, "all methods": {"on_each_member's_sign": {"agree": 2, "disagree": 0}, "on_each_pair's_order": {"agree": 0, "disagree": 0, "too_close_to_tell": 1}}, "HISS against HSE06": {"on_each_member's_sign": {"agree": 2, "disagree": 0}, "on_each_pair's_order": {"agree": 0, "disagree": 0, "too_close_to_tell": 1}, "mean_difference": 0.18, "mean_absolute_difference_as_percent_of_the_mean_size": 9.2, "mean_absolute_difference_in_changes_between_members_as_percent_of_their_mean_size": null}, "r²SCAN against HSE06": {"on_each_member's_sign": {"agree": 2, "disagree": 0}, "on_each_pair's_order": {"agree": 0, "disagree": 0, "too_close_to_tell": 1}, "mean_difference": -0.065, "mean_absolute_difference_as_percent_of_the_mean_size": 3.3, "mean_absolute_difference_in_changes_between_members_as_percent_of_their_mean_size": null}}}, {"quantity": "the reverse barrier, in eV", "methods_and_checks": ["Plane-wave PAW DFT, with waves that fade out about a cutoff of 510 eV and end at 561, the one k-point (¼, ¼, ¼) and 0.01 eV of Gaussian smearing. A learned potential proposed each route, and r²SCAN and HSE06 each relaxed its ends and its elastic band, unless a member's note says otherwise. The other hybrids are single points on HSE06's path, and the other functionals on r²SCAN's. Each member has its own lowest route, so the partner atoms can differ, as well as what the series changes. A route has a start and an end. Each is this route's own local minimum, with the reactants or the products side by side, and their lowest form can lie well under it. Against 10 measured activation energies of H₂'s reaction with dangling bonds and of the H's loss, with zero-point terms, HSE06 was 0.35 eV off on average (16% of their size). That missed our marks, but beat predicting no change between like cases. The others' mean misses were: HISS 0.36 eV (17%), r²SCAN 0.39 eV (18%). At the Si and Ge of a channel, its barriers counted from H₂ in the gas were on average 0.33 eV too low (21%), and its energies to free an H atom 0.48 eV too high (18%). Some of the measured barriers count from H₂ dissolved in the oxide, which could move that first error by 0.1 eV (6%) either way. Those are all in Si, SiGe, SiC or SiO₂, and no other material's, passivant's or step's energy was checked. For SiO₂ on Si(001) (model 3), the HSE06 barrier for holes from Si into amorphous SiO₂, as a mean over its interfaces, is 0.69 eV (15%) under the median of 4 laboratories' measurements. For SiO₂ on Si(001) (model 3), the HSE06 barrier for electrons from the valence edge of Si into amorphous SiO₂, as a mean over its interfaces, is 0.55 eV (13%) under the median of 2 laboratories' measurements. On SiO₂ on Si(001) (model 3): The disorder of so small a cell leaves a built-in field of about 0.5 V/nm in the film, in HSE06, which shifts its levels with depth."], "members": [{"member": "a dangling bond on Si, backed by three Si (a model of the Pb1 centre), at H109, 1.0 Å into the Si from interface 1, Si(001) under SiO₂", "note": "The hybrids' values are single points on r²SCAN's path. In HSE06, HISS and r²SCAN throughout the step a carrier stays in the stack's own bands, or on atoms further from the site, so the reacting atoms have another charge than the cell's, and the energies have no correction.", "HSE06": 0.05, "HISS": 0.09, "r²SCAN": 0.04}, {"member": "a dangling bond on Si, backed by two Si and one O, at H111, 0.7 Å into the Si from interface 2, Si(001) under SiO₂", "note": "The hybrids' values are single points on r²SCAN's path. In HSE06, HISS and r²SCAN throughout the step a carrier stays in the stack's own bands, or on atoms further from the site, so the reacting atoms have another charge than the cell's, and the energies have no correction.", "HSE06": 0.07, "HISS": 0.11, "r²SCAN": 0.05}], "agreement": {"margin": 0.05, "all methods": {"on_each_member's_sign": {"agree": 0, "disagree": 0, "too_close_to_tell": 2}, "on_each_pair's_order": {"agree": 0, "disagree": 0, "too_close_to_tell": 1}}, "HISS against HSE06": {"on_each_member's_sign": {"agree": 1, "disagree": 0, "too_close_to_tell": 1}, "on_each_pair's_order": {"agree": 0, "disagree": 0, "too_close_to_tell": 1}, "mean_difference": 0.04, "mean_absolute_difference_as_percent_of_the_mean_size": 66.7, "mean_absolute_difference_in_changes_between_members_as_percent_of_their_mean_size": null}, "r²SCAN against HSE06": {"on_each_member's_sign": {"agree": 0, "disagree": 0, "too_close_to_tell": 2}, "on_each_pair's_order": {"agree": 0, "disagree": 0, "too_close_to_tell": 1}, "mean_difference": -0.015, "mean_absolute_difference_as_percent_of_the_mean_size": 25.0, "mean_absolute_difference_in_changes_between_members_as_percent_of_their_mean_size": null}}}, {"quantity": "the reaction energy, in eV", "methods_and_checks": ["Plane-wave PAW DFT, with waves that fade out about a cutoff of 510 eV and end at 561, the one k-point (¼, ¼, ¼) and 0.01 eV of Gaussian smearing. A learned potential proposed each route, and r²SCAN and HSE06 each relaxed its ends and its elastic band, unless a member's note says otherwise. The other hybrids are single points on HSE06's path, and the other functionals on r²SCAN's. Each member has its own lowest route, so the partner atoms can differ, as well as what the series changes. A route has a start and an end. Each is this route's own local minimum, with the reactants or the products side by side, and their lowest form can lie well under it. Against 10 measured activation energies of H₂'s reaction with dangling bonds and of the H's loss, with zero-point terms, HSE06 was 0.35 eV off on average (16% of their size). That missed our marks, but beat predicting no change between like cases. The others' mean misses were: HISS 0.36 eV (17%), r²SCAN 0.39 eV (18%). At the Si and Ge of a channel, its barriers counted from H₂ in the gas were on average 0.33 eV too low (21%), and its energies to free an H atom 0.48 eV too high (18%). Some of the measured barriers count from H₂ dissolved in the oxide, which could move that first error by 0.1 eV (6%) either way. Those are all in Si, SiGe, SiC or SiO₂, and no other material's, passivant's or step's energy was checked. For SiO₂ on Si(001) (model 3), the HSE06 barrier for holes from Si into amorphous SiO₂, as a mean over its interfaces, is 0.69 eV (15%) under the median of 4 laboratories' measurements. For SiO₂ on Si(001) (model 3), the HSE06 barrier for electrons from the valence edge of Si into amorphous SiO₂, as a mean over its interfaces, is 0.55 eV (13%) under the median of 2 laboratories' measurements. On SiO₂ on Si(001) (model 3): The disorder of so small a cell leaves a built-in field of about 0.5 V/nm in the film, in HSE06, which shifts its levels with depth."], "members": [{"member": "a dangling bond on Si, backed by three Si (a model of the Pb1 centre), at H109, 1.0 Å into the Si from interface 1, Si(001) under SiO₂", "note": "The hybrids' values are single points on r²SCAN's path. In HSE06, HISS and r²SCAN throughout the step a carrier stays in the stack's own bands, or on atoms further from the site, so the reacting atoms have another charge than the cell's, and the energies have no correction.", "HSE06": 1.91, "HISS": 2.03, "r²SCAN": 1.87}, {"member": "a dangling bond on Si, backed by two Si and one O, at H111, 0.7 Å into the Si from interface 2, Si(001) under SiO₂", "note": "The hybrids' values are single points on r²SCAN's path. In HSE06, HISS and r²SCAN throughout the step a carrier stays in the stack's own bands, or on atoms further from the site, so the reacting atoms have another charge than the cell's, and the energies have no correction.", "HSE06": 1.89, "HISS": 2.07, "r²SCAN": 1.81}], "agreement": {"margin": 0.05, "all methods": {"on_each_member's_sign": {"agree": 2, "disagree": 0}, "on_each_pair's_order": {"agree": 0, "disagree": 0, "too_close_to_tell": 1}}, "HISS against HSE06": {"on_each_member's_sign": {"agree": 2, "disagree": 0}, "on_each_pair's_order": {"agree": 0, "disagree": 0, "too_close_to_tell": 1}, "mean_difference": 0.15, "mean_absolute_difference_as_percent_of_the_mean_size": 7.9, "mean_absolute_difference_in_changes_between_members_as_percent_of_their_mean_size": null}, "r²SCAN against HSE06": {"on_each_member's_sign": {"agree": 2, "disagree": 0}, "on_each_pair's_order": {"agree": 0, "disagree": 0, "too_close_to_tell": 1}, "mean_difference": -0.06, "mean_absolute_difference_as_percent_of_the_mean_size": 3.2, "mean_absolute_difference_in_changes_between_members_as_percent_of_their_mean_size": null}}}]}